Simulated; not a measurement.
{"formula": "Sr2Bi2O7", "space_group": "Imma", "property": "point defect", "of": {"defect": "Li on Sr's site", "site": ["Sr", "4a", 0, 0, 0]}, "method": {"name": "DD-RSH-CAM supercell at one k-point, with the atoms held where r²SCAN left them after a search in PBEsol, and corrected for its size", "program": "VASP 6.6.1, with our DFT code for the band gap and the permittivities, and pydefect 0.10.1 for the correction", "known_error": "Four deep acceptors' levels were 0.4 to 1.2 eV deeper than measured."}, "notes": ["Charges from +1 to −1 were calculated, in a supercell of 88 atoms whose images lie 11.1 Å apart. There, at one mean-value k-point, away from Γ, VASP relaxed twelve defect structures with PBEsol, and then, with r²SCAN, the best at each charge that the defect held. A relaxation stops, often at its first step in the second functional, once it is predicted to gain under 4 meV more in the first or 8 meV in the second, and that gain is counted. One that runs out of steps may have up to 50 meV left. The size correction (after Kumagai and Oba) uses a static permittivity of 15 to 24 by axis. Of two sites it is on the one that is lowest at a charge of −1, by 0.15 eV in PBEsol. Its other charges were started only there, and on another site its levels may differ.", "This Li has no valence electron left to give once the defect's charge is −1, so at +1 the further holes are on the host's atoms. Only the nearest neighbours are listed, so longer bonds may be left out.", "In our tests on nine oxides of Zn, Cd or main-group metals, DD-RSH-CAM's gap was always wider than the measured one, by 0.7 eV on average. So this gap may be too wide, and levels may lie nearer one edge or both than is given."], "caution": "Some of these results are doubtful; see the notes after them.", "structure": {"cell": {"a": 7.814, "b": 10.811, "c": 7.892}, "sites": [["Sr", "4a", 0, 0, 0], ["Sr", "4c", 0.25, 0.25, 0.25], ["Bi", "4b", 0, 0, 0.5], ["Bi", "4d", 0.25, 0.25, 0.75], ["O", "4e", 0, 0.25, 0.8526], ["O", "8h", 0, 0.0949, 0.2747], ["O", "16j", 0.2115, 0.1185, 0.5599]], "relaxed_in": "r²SCAN", "starting_structure": "a guess, made by putting other elements into another crystal's structure, and relaxing or resizing it with learned potentials"}, "values": {"host_band_gap_eV": 2.65, "stable_charges": [1, 0, -1], "transition_levels": [{"charges": "+1/0", "above_valence_band_eV": 1.55, "below_conduction_band_eV": 1.1}, {"charges": "0/-1", "above_valence_band_eV": 2.0, "below_conduction_band_eV": 0.65}]}, "ground_state": {"method": "r²SCAN", "program": "our DFT code", "energy_above_hull_meV_per_atom": 0, "magnetic_order": "none"}, "notes_on_the_results": {"notes": ["VASP then ran DD-RSH-CAM on three of the defect's structures and on the perfect cell, with the atoms held. Those are the states that were stable in r²SCAN or might become so, and the hybrid hasn't tested any other charge. The valence-band top is the perfect cell's highest level, moved by r²SCAN's step from its k-point to the true top, and the gap of 2.6 eV is DD-RSH-CAM's by our DFT code. These values leave out spin–orbit coupling, which widens the ground state's gap by 0.04 eV. DD-RSH-CAM's share of exact exchange falls from 100% at short range to 20% at long range, which is the inverse of the crystal's electronic permittivity, and is half way between at 0.4 Å.", "As the Fermi level rises through the gap, the defect's charge goes from +1 to 0, then −1. (+1/0) lies 1.55 eV above the valence-band top and 1.10 eV below the conduction-band bottom. (0/−1) lies 2.00 eV above the valence-band top and 0.65 eV below the conduction-band bottom.", "Counting from the valence-band top, the study from r²SCAN's energies, in HSE06's gap of 1.7 eV, has (+1/0) at 0.66 eV; (0/−1) at 0.71 eV. That puts (+1/0) 1.01 eV and (0/−1) 0.96 eV below HSE06's conduction-band bottom. That study's energy at a charge of 0 isn't plain r²SCAN's, whose self-interaction tends to spread a carrier. The trapped hole's energy is taken from its orbital, as calculated in the same structure without that carrier.", "At a charge of −1, it has 4 O at 2.08 to 2.39 Å, where Sr had 6 O at 2.40 to 2.64 Å (of which 2 O are now 3.20 Å away), and lies 0.6 Å off the site. At a charge of 0, with one unpaired electron and 90% of the atoms' spin on one O, it has 4 O at 2.08 to 2.21 Å, where Sr had 6 O at 2.40 to 2.64 Å (of which 2 O are now 3.17 to 3.21 Å away), and lies 0.6 Å off the site. At a charge of +1, it has 3 O at 1.88 to 2.01 Å, where Sr had 6 O at 2.40 to 2.64 Å (of which 3 O are now 3.39 to 4.01 Å away), and lies 0.9 Å off the site, and one O atom has moved 1.4 Å away from the defect's site, and two O have formed a bond of 1.50 Å.", "At a charge of 0, DD-RSH-CAM leaves a force of 1.9 eV/Å, net of any in the perfect cell, on an atom, so that state might gain up to some tenths of an eV by relaxing. With self-interaction taken out, the study in r²SCAN traps a hole 0.71 eV from the valence-band top, at a charge of 0. Methods can differ by half an eV or more on such a carrier, even on one structure.", "The remaining notes are on the crystal's structure and ground state.", "At its size, the gap in r²SCAN is typically 20 to 40% too narrow, by our tests, and can be under half the real one."]}, "run_times": {"this_property": ["Our DFT code, r²SCAN DFPT permittivity and Born charges with their ground state (22 atoms, 4×4×4 k-mesh, further k-points of its own for the field's response): 75 s on 16 vCPUs (AMD EPYC).", "Our DFT code, RPA@r²SCAN dielectric matrix at one q-point with its ground state (22 atoms, 1 k-point, 1,391 empty bands, 150 eV screening cutoff): 28 s on 16 vCPUs (AMD EPYC).", "Our DFT code, DD-RSH-CAM single point (22 atoms, 48 k-points): 27 min on 16 vCPUs (AMD EPYC).", "Our DFT code, DD-RSH-CAM's screened stand-in single point with band energies (22 atoms, 48 k-points, bands at 3 k-points): 37 min on 16 vCPUs (AMD EPYC).", "Our DFT code, r²SCAN single point (22 atoms, 3×3×3 k-mesh): 12 s on 4 vCPUs (AMD EPYC).", "Our DFT code, HSE06 single point with band energies (22 atoms, 48 k-points, bands at 3 k-points): 16 min on 16 vCPUs (AMD EPYC).", "Our DFT code, r²SCAN single point with band energies (22 atoms, 4×4×4 k-mesh, bands at 4 k-points): 23 s on 4 vCPUs (AMD EPYC).", "Our DFT code, r²SCAN DFPT Γ-point phonons, permittivity and Born charges with their ground state (22 atoms, 4×4×4 k-mesh, further k-points of its own for the field's response): 2.1 min on 16 vCPUs (AMD EPYC).", "pydefect, finite-size charge corrections, 26 runs: 2 to 6 s each on 4 vCPUs (AMD EPYC), summing to 92 s.", "Its runs, timed or not, include those on the perfect crystal, and the semilocal search for the defect's structures."]}}